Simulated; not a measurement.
{"formula": "CdAlSbSe", "space_group": "R3m", "property": "dielectric response", "method": {"name": "r²SCAN perturbation theory for the field, and r²SCAN+rVV10 finite displacements for the vibrations, at 0 K", "program": "dft", "known_error": "In our tests against measurements, in r²SCAN, electronic permittivities of main-group and closed-shell compounds were typically 4% too high (65 crystals), and static ones under 20 were 4% off (85, mostly measured at room temperature)."}, "notes": ["In our tests on crystals that have gaps under 1.5 eV and no Pb or Bi, the electronic permittivity was up to 40% off.", "The indices and the reflectance, at normal incidence, hold well below the gap and above the vibrations, and the polarisability is by Clausius and Mossotti's relation. A single permittivity is a mean over directions, and the single index and the reflectance follow from the mean electronic permittivity. The principal indices are listed lowest first, and the birefringence is their spread.", "Tensors have x along a and y in the plane of a and b, and a Born tensor is that of the atom at its site's listed position, with a row for each direction of the field.", "The listed frequencies are harmonic, at Γ and transverse, with each degenerate set given once. Stability away from Γ wasn't calculated.", "The static permittivity is for a cell that keeps its shape, so it leaves out any part from a piezoelectric strain.", "The values leave out spin–orbit coupling.", "The remaining notes are on the crystal's structure and ground state.", "Without spin–orbit coupling, a narrow gap in r²SCAN+rVV10 of a compound of Sb, Te, Hg or Tl can be too wide as well as too narrow.", "With spin–orbit coupling a gap in r²SCAN+rVV10 is usually too narrow, so it needn't be nearer the real one than the gap without."], "structure": {"cell": {"a": 4.331, "c": 21.154}, "sites": [["Cd", "3a", 0, 0, 0], ["Al", "3a", 0, 0, 0.4951], ["Sb", "3a", 0, 0, 0.8693], ["Se", "3a", 0, 0, 0.3805]], "relaxed_in": "r²SCAN+rVV10", "starting_structure": "a calculated one, made by putting other elements into a structure from the Materials Project or the Crystallography Open Database and relaxing it with the learned potential PET-OMat"}, "values": {"static_permittivity": 10.8, "electronic_permittivity": 8.15, "ionic_permittivity": 2.65, "refractive_index": 2.86, "principal_refractive_indices": [2.85, 2.85, 2.866], "birefringence": 0.016, "reflectance_below_the_gap": 0.232, "electronic_polarisability_Å3_per_formula_unit": 19.3, "static_permittivity_tensor": [[10.7, 0, 0], [0, 10.7, 0], [0, 0, 11.0]], "electronic_permittivity_tensor": [[8.12, 0, 0], [0, 8.12, 0], [0, 0, 8.21]], "born_charges_e": [{"site": "Cd", "mean": 2.16, "tensor": [[2.09, 0, 0], [0, 2.09, 0], [0, 0, 2.31]]}, {"site": "Al", "mean": 2.09, "tensor": [[2.03, 0, 0], [0, 2.03, 0], [0, 0, 2.2]]}, {"site": "Sb", "mean": -1.78, "tensor": [[-1.96, 0, 0], [0, -1.96, 0], [0, 0, -1.4]]}, {"site": "Se", "mean": -2.48, "tensor": [[-2.16, 0, 0], [0, -2.16, 0], [0, 0, -3.11]]}], "infrared_active_frequencies_cm-1": [43, 149, 156, 174, 324, 344], "permittivity_that_each_adds": [0.16, 0.55, 1.05, 0.03, 0.53, 0.33], "other_optical_frequencies_cm-1": [], "highest_polar_longitudinal_frequency_cm-1": 366}, "ground_state": {"method": "r²SCAN+rVV10", "program": "dft", "energy_above_hull_meV_per_atom": 0, "magnetic_order": "none"}, "notes_on_the_results": {"notes": ["Of the 2.65 that the ions add to the mean permittivity, 1.05 comes from the vibration at 156 cm⁻¹ (kinetic energy 65% Se and 34% Cd), 0.55 from that at 149 cm⁻¹ (49% Cd and 46% Se) and 0.53 from that at 324 cm⁻¹ (83% Al and 17% Sb). The lowest vibration that adds 0.1 or more is at 43 cm⁻¹ (46% Sb, 33% Cd and 12% Se), and adds 0.16. The polar vibrations' mean frequency, weighted by what each adds and taken over inverse squares, is 127 cm⁻¹.", "The lowest optical vibration's kinetic energy is 46% Sb, 33% Cd and 12% Se, and the highest one's 86% Al and 13% Se."]}, "run_times": {"this_property": ["r²SCAN+rVV10 finite-difference Γ-point phonons with their ground state (4 atoms, 196 k-points): 50 s on 16 vCPUs (AMD EPYC).", "r²SCAN DFPT permittivity and Born charges with their ground state (4 atoms, 196 k-points, 3,872-point k-mesh for the field's response in a reduced basis): 4.2 min on 16 vCPUs (AMD EPYC).", "Together these used 81 vCPU-minutes."]}}